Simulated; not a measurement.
{"formula": "C14H20Cl2N2Na2O7S2", "space_group": "C2", "property": "Raman spectrum", "method": {"name": "harmonic modes at Γ, from force constants by displacements in r²SCAN+rVV10, and Born charges and Raman tensors by perturbation theory in r²SCAN, with Placzek's formula for a powder's areas at 532 nm and 300 K, off resonance", "program": "The DFT code, with our own scripts for the modes, their symmetries and their areas", "known_error": "In our tests on 40 insulators, half of 110 measured Raman lines were met within 1.4%, and nine in ten within 7%; the line of largest area was the one that is measured strongest in 8 of 10 crystals (whose spectra we took from memory), and no efficiency was set against a measured one."}, "notes": ["Strongest means of largest area. Widths aren't calculated, and a narrow line may stand taller.", "Only a few kinds of bond are examined in naming a mode's motion, so it may also stretch others.", "Polar modes are given at their transverse frequencies, with only the Raman area that is scattered within about 15 cm⁻¹ of those. Their longitudinal and oblique waves scatter at other frequencies, and are left out of the lines, the total and the shares.", "Stability away from Γ wasn't calculated.", "The remaining notes are on the crystal's structure and ground state.", "The gap in r²SCAN+rVV10 is typically 20 to 30% too narrow, by our tests."], "caution": "Some of these results are doubtful; see the notes after them.", "structure": {"cell": {"a": 10.746, "b": 6.477, "c": 14.363, "beta": 100.43}, "sites": [["Na", "4c", 0.1442, -0.002, 0.9748], ["C", "4c", 0.0427, 0.8678, 0.6962], ["C", "4c", 0.0972, 0.8837, 0.3361], ["C", "4c", 0.1398, 0.4165, 0.5971], ["C", "4c", 0.146, 0.9651, 0.4252], ["C", "4c", 0.1854, 0.8204, 0.2805], ["C", "4c", 0.1851, 0.3377, 0.6866], ["C", "4c", 0.2247, 0.4803, 0.5407], ["O", "2a", 0, 0.2732, 0], ["O", "4c", 0.0593, 0.8691, 0.1061], ["O", "4c", 0.2068, 0.6738, 0.9093], ["O", "4c", 0.2457, 0.1625, 0.8666], ["N", "4c", 0.0422, 0.529, 0.1683], ["H", "4c", 0.0165, 0.3663, 0.0546], ["H", "4c", 0.0385, 0.4295, 0.5734], ["H", "4c", 0.071, 0.7079, 0.7114], ["H", "4c", 0.0739, 0.955, 0.7612], ["H", "4c", 0.0929, 0.9259, 0.6421], ["H", "4c", 0.0803, 0.0181, 0.469], ["H", "4c", 0.1202, 0.2902, 0.7318], ["H", "4c", 0.1278, 0.6098, 0.8774], ["H", "4c", 0.1916, 0.5422, 0.4704], ["H", "4c", 0.2527, 0.7074, 0.8591], ["S", "4c", 0.1374, 0.7171, 0.1648], ["Cl", "4c", 0.1159, 0.3354, 0.2445]], "relaxed_in": "r²SCAN+rVV10", "starting_structure": "a measured one from the Crystallography Open Database"}, "values": {"lines_allowed_by_symmetry": 144, "strongest_line_cm-1": 60, "strongest_line_percent_of_area": 9, "strongest_line_efficiency_1e-9_per_cm_per_sr": 99, "total_efficiency_1e-9_per_cm_per_sr": 1100, "lines": [{"frequency_cm-1": 49, "symmetry": "B", "area_percent_of_strongest": null, "kinetic_energy_and_motion": "C 38%, O 21%, Cl 17%"}, {"frequency_cm-1": 52, "symmetry": "A", "area_percent_of_strongest": 5, "kinetic_energy_and_motion": "C 36%, Cl 30%; shifts C₇H₇O₂NSCl groups"}, {"frequency_cm-1": 54, "symmetry": "B", "area_percent_of_strongest": 2, "kinetic_energy_and_motion": "C 36%, O 27%; turns C₇H₇O₂NSCl groups"}, {"frequency_cm-1": 60, "symmetry": "A", "area_percent_of_strongest": 100, "kinetic_energy_and_motion": "C 62%; turns C₇H₇O₂NSCl groups"}, {"frequency_cm-1": 69, "symmetry": "A", "area_percent_of_strongest": 9, "kinetic_energy_and_motion": "C 32%, O 26%, Cl 19%; turns C₇H₇O₂NSCl groups"}, {"frequency_cm-1": 78, "symmetry": "B", "area_percent_of_strongest": 2, "kinetic_energy_and_motion": "C 37%, Cl 36%, O 16%; turns C₇H₇O₂NSCl groups"}, {"frequency_cm-1": 89, "symmetry": "A", "area_percent_of_strongest": 7, "kinetic_energy_and_motion": "Cl 47%, C 27%; shifts C₇H₇O₂NSCl groups"}, {"frequency_cm-1": 95, "symmetry": "A", "area_percent_of_strongest": 24, "kinetic_energy_and_motion": "C 34%, O 24%, Cl 20%"}, {"frequency_cm-1": 97, "symmetry": "B", "area_percent_of_strongest": 3, "kinetic_energy_and_motion": "Cl 52%, O 19%; turns C₇H₇O₂NSCl groups"}, {"frequency_cm-1": 108, "symmetry": "A", "area_percent_of_strongest": 10, "kinetic_energy_and_motion": "O 26%, C 24%, Cl 19%"}, {"frequency_cm-1": 110, "symmetry": "B", "area_percent_of_strongest": 23, "kinetic_energy_and_motion": "C 49%, Cl 32%; bends C₇H₇O₂NSCl groups"}, {"frequency_cm-1": 117, "symmetry": "B", "area_percent_of_strongest": 3, "kinetic_energy_and_motion": "O 41%, Na 35%"}, {"frequency_cm-1": 123, "symmetry": "A", "area_percent_of_strongest": 5, "kinetic_energy_and_motion": "Cl 28%, O 27%, Na 22%"}, {"frequency_cm-1": 133, "symmetry": "A", "area_percent_of_strongest": 5, "kinetic_energy_and_motion": "Na 40%, O 27%"}, {"frequency_cm-1": 135, "symmetry": "B", "area_percent_of_strongest": 66, "kinetic_energy_and_motion": "C 39%, O 24%, Na 16%"}, {"frequency_cm-1": 137, "symmetry": "B", "area_percent_of_strongest": 33, "kinetic_energy_and_motion": "C 32%, O 31%, Na 15%"}, {"frequency_cm-1": 151, "symmetry": "A", "area_percent_of_strongest": 7, "kinetic_energy_and_motion": "C 47%, O 16%, Na 15%; bends C₇H₇O₂NSCl groups"}, {"frequency_cm-1": 153, "symmetry": "B", "area_percent_of_strongest": 10, "kinetic_energy_and_motion": "O 53%, C 22%"}, {"frequency_cm-1": 157, "symmetry": "A", "area_percent_of_strongest": 23, "kinetic_energy_and_motion": "C 67%, H 24%; bends C₇H₇O₂NSCl groups"}, {"frequency_cm-1": 158, "symmetry": "B", "area_percent_of_strongest": 12, "kinetic_energy_and_motion": "O 34%, C 30%"}, {"frequency_cm-1": 180, "symmetry": "B", "area_percent_of_strongest": 6, "kinetic_energy_and_motion": "O 64%; shifts H₂O groups"}, {"frequency_cm-1": 182, "symmetry": "A", "area_percent_of_strongest": 8, "kinetic_energy_and_motion": "O 72%; shifts H₂O groups"}, {"frequency_cm-1": 186, "symmetry": "A", "area_percent_of_strongest": 2, "kinetic_energy_and_motion": "O 65%, Na 22%; shifts H₂O groups"}, {"frequency_cm-1": 192, "symmetry": "B", "area_percent_of_strongest": 3, "kinetic_energy_and_motion": "O 71%; shifts H₂O groups"}, {"frequency_cm-1": 193, "symmetry": "B", "area_percent_of_strongest": 5, "kinetic_energy_and_motion": "O 29%, Na 22%, Cl 19%"}, {"frequency_cm-1": 196, "symmetry": "A", "area_percent_of_strongest": 1, "kinetic_energy_and_motion": "Na 46%, O 33%"}, {"frequency_cm-1": 202, "symmetry": "A", "area_percent_of_strongest": 14, "kinetic_energy_and_motion": "O 41%, Cl 30%; bends C₇H₇O₂NSCl groups"}, {"frequency_cm-1": 211, "symmetry": "B", "area_percent_of_strongest": 3, "kinetic_energy_and_motion": "O 57%, Na 15%"}, {"frequency_cm-1": 215, "symmetry": "B", "area_percent_of_strongest": 1, "kinetic_energy_and_motion": "O 39%, C 38%; bends C₇H₇O₂NSCl groups"}, {"frequency_cm-1": 224, "symmetry": "B", "area_percent_of_strongest": "<1", "kinetic_energy_and_motion": "Na 55%, O 29%"}, {"frequency_cm-1": 230, "symmetry": "A", "area_percent_of_strongest": 2, "kinetic_energy_and_motion": "C 34%, Na 32%, O 19%; bends C₇H₇O₂NSCl groups"}, {"frequency_cm-1": 233, "symmetry": "A", "area_percent_of_strongest": 10, "kinetic_energy_and_motion": "O 51%, Na 21%"}, {"frequency_cm-1": 243, "symmetry": "A", "area_percent_of_strongest": 9, "kinetic_energy_and_motion": "H 35%, O 34%, Na 19%"}, {"frequency_cm-1": 243, "symmetry": "B", "area_percent_of_strongest": 17, "kinetic_energy_and_motion": "H 63%; bends C₇H₇O₂NSCl groups"}, {"frequency_cm-1": 252, "symmetry": "A", "area_percent_of_strongest": 3, "kinetic_energy_and_motion": "H 49%, O 33%"}, {"frequency_cm-1": 254, "symmetry": "B", "area_percent_of_strongest": 5, "kinetic_energy_and_motion": "C 45%, H 30%; bends C₇H₇O₂NSCl groups"}, {"frequency_cm-1": 265, "symmetry": "A", "area_percent_of_strongest": 5, "kinetic_energy_and_motion": "C 46%, H 22%, O 18%; bends C₇H₇O₂NSCl groups"}, {"frequency_cm-1": 267, "symmetry": "B", "area_percent_of_strongest": 4, "kinetic_energy_and_motion": "O 42%, Na 39%, H 17%"}, {"frequency_cm-1": 312, "symmetry": "B", "area_percent_of_strongest": 10, "kinetic_energy_and_motion": "C 42%, O 32%; bends C₇H₇O₂NSCl groups"}, {"frequency_cm-1": 317, "symmetry": "A", "area_percent_of_strongest": 11, "kinetic_energy_and_motion": "C 43%, O 33%; bends C₇H₇O₂NSCl groups"}, {"frequency_cm-1": 334, "symmetry": "A", "area_percent_of_strongest": 10, "kinetic_energy_and_motion": "O 44%, C 25%; bends C₇H₇O₂NSCl groups"}, {"frequency_cm-1": 335, "symmetry": "B", "area_percent_of_strongest": 1, "kinetic_energy_and_motion": "O 43%, C 26%; bends C₇H₇O₂NSCl groups"}, {"frequency_cm-1": 357, "symmetry": "B", "area_percent_of_strongest": "<1", "kinetic_energy_and_motion": "N 40%, C 28%, O 16%; bends C₇H₇O₂NSCl groups"}, {"frequency_cm-1": 363, "symmetry": "A", "area_percent_of_strongest": "<1", "kinetic_energy_and_motion": "N 40%, C 26%, O 18%; bends C₇H₇O₂NSCl groups"}, {"frequency_cm-1": 410, "symmetry": "A", "area_percent_of_strongest": 23, "kinetic_energy_and_motion": "O 35%, C 26%, Cl 18%; bends C₇H₇O₂NSCl groups"}, {"frequency_cm-1": 411, "symmetry": "B", "area_percent_of_strongest": 2, "kinetic_energy_and_motion": "O 37%, C 23%, Cl 19%; bends C₇H₇O₂NSCl groups"}, {"frequency_cm-1": 445, "symmetry": "B", "area_percent_of_strongest": 1, "kinetic_energy_and_motion": "C 59%, H 22%; bends C₇H₇O₂NSCl groups"}, {"frequency_cm-1": 452, "symmetry": "A", "area_percent_of_strongest": 3, "kinetic_energy_and_motion": "C 59%, H 21%; bends C₇H₇O₂NSCl groups"}, {"frequency_cm-1": 471, "symmetry": "A", "area_percent_of_strongest": 4, "kinetic_energy_and_motion": "C 34%, O 23%, H 19%; bends C₇H₇O₂NSCl groups"}, {"frequency_cm-1": 471, "symmetry": "B", "area_percent_of_strongest": 3, "kinetic_energy_and_motion": "C 38%, O 22%, H 18%; bends C₇H₇O₂NSCl groups"}, {"frequency_cm-1": 477, "symmetry": "B", "area_percent_of_strongest": 1, "kinetic_energy_and_motion": "H 72%; turns H₂O groups"}, {"frequency_cm-1": 481, "symmetry": "A", "area_percent_of_strongest": "<1", "kinetic_energy_and_motion": "H 70%; turns H₂O groups"}, {"frequency_cm-1": 499, "symmetry": "B", "area_percent_of_strongest": 1, "kinetic_energy_and_motion": "H 81%; turns H₂O groups"}, {"frequency_cm-1": 501, "symmetry": "A", "area_percent_of_strongest": "<1", "kinetic_energy_and_motion": "H 75%; turns H₂O groups"}, {"frequency_cm-1": 510, "symmetry": "B", "area_percent_of_strongest": 1, "kinetic_energy_and_motion": "H 45%, C 34%; bends C₇H₇O₂NSCl groups"}, {"frequency_cm-1": 515, "symmetry": "A", "area_percent_of_strongest": "<1", "kinetic_energy_and_motion": "H 49%, C 33%; bends C₇H₇O₂NSCl groups"}, {"frequency_cm-1": 546, "symmetry": "B", "area_percent_of_strongest": "<1", "kinetic_energy_and_motion": "C 68%; bends C₇H₇O₂NSCl groups"}, {"frequency_cm-1": 552, "symmetry": "A", "area_percent_of_strongest": 14, "kinetic_energy_and_motion": "C 72%; bends C₇H₇O₂NSCl groups"}, {"frequency_cm-1": 574, "symmetry": "B", "area_percent_of_strongest": 2, "kinetic_energy_and_motion": "C 36%, O 23%, S 19%; bends C₇H₇O₂NSCl groups"}, {"frequency_cm-1": 577, "symmetry": "A", "area_percent_of_strongest": 4, "kinetic_energy_and_motion": "C 39%, O 21%, S 18%; bends C₇H₇O₂NSCl groups"}, {"frequency_cm-1": 578, "symmetry": "B", "area_percent_of_strongest": 2, "kinetic_energy_and_motion": "C 38%, S 27%, O 20%; bends C₇H₇O₂NSCl groups"}, {"frequency_cm-1": 588, "symmetry": "A", "area_percent_of_strongest": 8, "kinetic_energy_and_motion": "C 31%, S 27%, O 25%; bends C₇H₇O₂NSCl groups"}, {"frequency_cm-1": 645, "symmetry": "B", "area_percent_of_strongest": "<1", "kinetic_energy_and_motion": "H 94%; turns H₂O groups"}, {"frequency_cm-1": 673, "symmetry": "B", "area_percent_of_strongest": 6, "kinetic_energy_and_motion": "N 48%, C 31%"}, {"frequency_cm-1": 675, "symmetry": "A", "area_percent_of_strongest": 36, "kinetic_energy_and_motion": "N 47%, C 32%"}, {"frequency_cm-1": 685, "symmetry": "A", "area_percent_of_strongest": 2, "kinetic_energy_and_motion": "H 91%; turns H₂O groups"}, {"frequency_cm-1": 698, "symmetry": "B", "area_percent_of_strongest": "<1", "kinetic_energy_and_motion": "H 59%, C 25%; turns H₂O groups"}, {"frequency_cm-1": 704, "symmetry": "A", "area_percent_of_strongest": 5, "kinetic_energy_and_motion": "C 42%, H 21%, N 18%"}, {"frequency_cm-1": 706, "symmetry": "B", "area_percent_of_strongest": 2, "kinetic_energy_and_motion": "H 42%, N 21%, C 20%"}, {"frequency_cm-1": 728, "symmetry": "B", "area_percent_of_strongest": "<1", "kinetic_energy_and_motion": "C 73%, H 25%; bends C₇H₇O₂NSCl groups"}, {"frequency_cm-1": 729, "symmetry": "A", "area_percent_of_strongest": "<1", "kinetic_energy_and_motion": "C 72%, H 24%; bends C₇H₇O₂NSCl groups"}, {"frequency_cm-1": 735, "symmetry": "A", "area_percent_of_strongest": 1, "kinetic_energy_and_motion": "H 79%; turns H₂O groups"}, {"frequency_cm-1": 755, "symmetry": "B", "area_percent_of_strongest": 1, "kinetic_energy_and_motion": "H 88%; turns H₂O groups"}, {"frequency_cm-1": 762, "symmetry": "B", "area_percent_of_strongest": "<1", "kinetic_energy_and_motion": "H 76%, C 22%; bends C₇H₇O₂NSCl groups"}, {"frequency_cm-1": 773, "symmetry": "A", "area_percent_of_strongest": "<1", "kinetic_energy_and_motion": "H 78%, C 21%; bends C₇H₇O₂NSCl groups"}, {"frequency_cm-1": 819, "symmetry": "A", "area_percent_of_strongest": 13, "kinetic_energy_and_motion": "C 83%; bends C₇H₇O₂NSCl groups"}, {"frequency_cm-1": 821, "symmetry": "B", "area_percent_of_strongest": "<1", "kinetic_energy_and_motion": "C 83%; bends C₇H₇O₂NSCl groups"}, {"frequency_cm-1": 876, "symmetry": "B", "area_percent_of_strongest": "<1", "kinetic_energy_and_motion": "H 76%, C 24%; bends C₇H₇O₂NSCl groups"}, {"frequency_cm-1": 893, "symmetry": "A", "area_percent_of_strongest": "<1", "kinetic_energy_and_motion": "H 78%, C 22%; bends C₇H₇O₂NSCl groups"}, {"frequency_cm-1": 916, "symmetry": "B", "area_percent_of_strongest": 12, "kinetic_energy_and_motion": "N 66%, S 21%; stretches N–S"}, {"frequency_cm-1": 920, "symmetry": "A", "area_percent_of_strongest": 11, "kinetic_energy_and_motion": "N 66%, S 21%; stretches N–S"}, {"frequency_cm-1": 976, "symmetry": "B", "area_percent_of_strongest": "<1", "kinetic_energy_and_motion": "H 72%, C 27%; bends C₇H₇O₂NSCl groups"}, {"frequency_cm-1": 982, "symmetry": "A", "area_percent_of_strongest": "<1", "kinetic_energy_and_motion": "H 72%, C 27%; bends C₇H₇O₂NSCl groups"}, {"frequency_cm-1": 998, "symmetry": "B", "area_percent_of_strongest": "<1", "kinetic_energy_and_motion": "H 66%, C 34%; bends C₇H₇O₂NSCl groups"}, {"frequency_cm-1": 1002, "symmetry": "A", "area_percent_of_strongest": "<1", "kinetic_energy_and_motion": "H 66%, C 34%; bends C₇H₇O₂NSCl groups"}, {"frequency_cm-1": 1005, "symmetry": "B", "area_percent_of_strongest": "<1", "kinetic_energy_and_motion": "H 74%, C 26%; bends C₇H₇O₂NSCl groups"}, {"frequency_cm-1": 1011, "symmetry": "A", "area_percent_of_strongest": "<1", "kinetic_energy_and_motion": "H 76%, C 24%; bends C₇H₇O₂NSCl groups"}, {"frequency_cm-1": 1049, "symmetry": "B", "area_percent_of_strongest": 1, "kinetic_energy_and_motion": "H 61%, C 39%; bends C₇H₇O₂NSCl groups"}, {"frequency_cm-1": 1050, "symmetry": "A", "area_percent_of_strongest": "<1", "kinetic_energy_and_motion": "H 61%, C 39%; bends C₇H₇O₂NSCl groups"}, {"frequency_cm-1": 1059, "symmetry": "B", "area_percent_of_strongest": 4, "kinetic_energy_and_motion": "C 76%, H 18%; stretches C–C symmetrically"}, {"frequency_cm-1": 1062, "symmetry": "A", "area_percent_of_strongest": 38, "kinetic_energy_and_motion": "C 76%, H 20%; stretches C–C symmetrically"}, {"frequency_cm-1": 1076, "symmetry": "B", "area_percent_of_strongest": 1, "kinetic_energy_and_motion": "C 54%, H 32%"}, {"frequency_cm-1": 1076, "symmetry": "A", "area_percent_of_strongest": 2, "kinetic_energy_and_motion": "C 57%, H 30%"}, {"frequency_cm-1": 1129, "symmetry": "B", "area_percent_of_strongest": 2, "kinetic_energy_and_motion": "O 55%, S 25%; stretches S–O symmetrically"}, {"frequency_cm-1": 1141, "symmetry": "A", "area_percent_of_strongest": 15, "kinetic_energy_and_motion": "O 53%, S 24%; stretches S–O symmetrically"}, {"frequency_cm-1": 1154, "symmetry": "B", "area_percent_of_strongest": 1, "kinetic_energy_and_motion": "H 59%, C 37%; bends C₇H₇O₂NSCl groups"}, {"frequency_cm-1": 1161, "symmetry": "A", "area_percent_of_strongest": 13, "kinetic_energy_and_motion": "H 58%, C 33%; bends C₇H₇O₂NSCl groups"}, {"frequency_cm-1": 1176, "symmetry": "B", "area_percent_of_strongest": "<1", "kinetic_energy_and_motion": "H 90%; bends C₇H₇O₂NSCl groups"}, {"frequency_cm-1": 1190, "symmetry": "A", "area_percent_of_strongest": 6, "kinetic_energy_and_motion": "H 88%; bends C₇H₇O₂NSCl groups"}, {"frequency_cm-1": 1226, "symmetry": "B", "area_percent_of_strongest": "<1", "kinetic_energy_and_motion": "C 62%, H 33%; stretches C–C"}, {"frequency_cm-1": 1227, "symmetry": "A", "area_percent_of_strongest": 24, "kinetic_energy_and_motion": "C 63%, H 33%; stretches C–C"}, {"frequency_cm-1": 1259, "symmetry": "B", "area_percent_of_strongest": 1, "kinetic_energy_and_motion": "O 51%, S 41%; stretches S–O antisymmetrically"}, {"frequency_cm-1": 1265, "symmetry": "A", "area_percent_of_strongest": 4, "kinetic_energy_and_motion": "O 52%, S 41%; stretches S–O antisymmetrically"}, {"frequency_cm-1": 1291, "symmetry": "A", "area_percent_of_strongest": "<1", "kinetic_energy_and_motion": "H 61%, C 38%; bends C₇H₇O₂NSCl groups"}, {"frequency_cm-1": 1291, "symmetry": "B", "area_percent_of_strongest": "<1", "kinetic_energy_and_motion": "H 64%, C 36%; bends C₇H₇O₂NSCl groups"}, {"frequency_cm-1": 1354, "symmetry": "B", "area_percent_of_strongest": 1, "kinetic_energy_and_motion": "C 94%; stretches C–C antisymmetrically"}, {"frequency_cm-1": 1355, "symmetry": "A", "area_percent_of_strongest": "<1", "kinetic_energy_and_motion": "C 94%; stretches C–C antisymmetrically"}, {"frequency_cm-1": 1396, "symmetry": "A", "area_percent_of_strongest": 9, "kinetic_energy_and_motion": "H 79%, C 21%; bends C₇H₇O₂NSCl groups"}, {"frequency_cm-1": 1396, "symmetry": "B", "area_percent_of_strongest": "<1", "kinetic_energy_and_motion": "H 79%, C 21%; bends C₇H₇O₂NSCl groups"}, {"frequency_cm-1": 1447, "symmetry": "B", "area_percent_of_strongest": 5, "kinetic_energy_and_motion": "H 86%; bends C₇H₇O₂NSCl groups"}, {"frequency_cm-1": 1449, "symmetry": "A", "area_percent_of_strongest": "<1", "kinetic_energy_and_motion": "H 93%; bends C₇H₇O₂NSCl groups"}, {"frequency_cm-1": 1457, "symmetry": "B", "area_percent_of_strongest": 2, "kinetic_energy_and_motion": "H 65%, C 35%; bends C₇H₇O₂NSCl groups"}, {"frequency_cm-1": 1462, "symmetry": "A", "area_percent_of_strongest": "<1", "kinetic_energy_and_motion": "H 63%, C 37%; bends C₇H₇O₂NSCl groups"}, {"frequency_cm-1": 1487, "symmetry": "B", "area_percent_of_strongest": "<1", "kinetic_energy_and_motion": "H 64%, C 36%; bends C₇H₇O₂NSCl groups"}, {"frequency_cm-1": 1489, "symmetry": "A", "area_percent_of_strongest": 2, "kinetic_energy_and_motion": "C 51%, H 49%"}, {"frequency_cm-1": 1493, "symmetry": "A", "area_percent_of_strongest": "<1", "kinetic_energy_and_motion": "H 60%, C 40%; bends C₇H₇O₂NSCl groups"}, {"frequency_cm-1": 1494, "symmetry": "B", "area_percent_of_strongest": "<1", "kinetic_energy_and_motion": "C 50%, H 50%"}, {"frequency_cm-1": 1598, "symmetry": "B", "area_percent_of_strongest": 2, "kinetic_energy_and_motion": "C 88%; stretches C–C"}, {"frequency_cm-1": 1601, "symmetry": "A", "area_percent_of_strongest": 7, "kinetic_energy_and_motion": "C 87%; stretches C–C"}, {"frequency_cm-1": 1624, "symmetry": "A", "area_percent_of_strongest": 16, "kinetic_energy_and_motion": "C 91%; stretches C–C antisymmetrically"}, {"frequency_cm-1": 1624, "symmetry": "B", "area_percent_of_strongest": 4, "kinetic_energy_and_motion": "C 91%; stretches C–C antisymmetrically"}, {"frequency_cm-1": 1649, "symmetry": "B", "area_percent_of_strongest": "<1", "kinetic_energy_and_motion": "H 93%; bends H₂O groups"}, {"frequency_cm-1": 1652, "symmetry": "A", "area_percent_of_strongest": "<1", "kinetic_energy_and_motion": "H 93%; bends H₂O groups"}, {"frequency_cm-1": 1687, "symmetry": "A", "area_percent_of_strongest": 2, "kinetic_energy_and_motion": "H 94%; bends H₂O groups"}, {"frequency_cm-1": 3039, "symmetry": "A", "area_percent_of_strongest": 54, "kinetic_energy_and_motion": "H 97%; stretches C–H symmetrically"}, {"frequency_cm-1": 3040, "symmetry": "B", "area_percent_of_strongest": 1, "kinetic_energy_and_motion": "H 97%; stretches C–H symmetrically"}, {"frequency_cm-1": 3109, "symmetry": "A", "area_percent_of_strongest": 5, "kinetic_energy_and_motion": "H 91%; stretches C–H antisymmetrically"}, {"frequency_cm-1": 3109, "symmetry": "B", "area_percent_of_strongest": 8, "kinetic_energy_and_motion": "H 91%; stretches C–H antisymmetrically"}, {"frequency_cm-1": 3124, "symmetry": "B", "area_percent_of_strongest": 4, "kinetic_energy_and_motion": "H 91%; stretches C–H antisymmetrically"}, {"frequency_cm-1": 3124, "symmetry": "A", "area_percent_of_strongest": 6, "kinetic_energy_and_motion": "H 91%; stretches C–H antisymmetrically"}, {"frequency_cm-1": 3157, "symmetry": "B", "area_percent_of_strongest": 1, "kinetic_energy_and_motion": "H 92%; stretches C–H"}, {"frequency_cm-1": 3161, "symmetry": "A", "area_percent_of_strongest": 8, "kinetic_energy_and_motion": "H 92%; stretches C–H"}, {"frequency_cm-1": 3169, "symmetry": "B", "area_percent_of_strongest": 2, "kinetic_energy_and_motion": "H 92%; stretches C–H"}, {"frequency_cm-1": 3175, "symmetry": "A", "area_percent_of_strongest": 14, "kinetic_energy_and_motion": "H 92%; stretches C–H"}, {"frequency_cm-1": 3179, "symmetry": "B", "area_percent_of_strongest": 3, "kinetic_energy_and_motion": "H 91%; stretches C–H"}, {"frequency_cm-1": 3180, "symmetry": "A", "area_percent_of_strongest": 39, "kinetic_energy_and_motion": "H 91%; stretches C–H"}, {"frequency_cm-1": 3222, "symmetry": "B", "area_percent_of_strongest": 2, "kinetic_energy_and_motion": "H 92%; stretches C–H"}, {"frequency_cm-1": 3222, "symmetry": "A", "area_percent_of_strongest": 17, "kinetic_energy_and_motion": "H 92%; stretches C–H"}, {"frequency_cm-1": 3425, "symmetry": "A", "area_percent_of_strongest": 14, "kinetic_energy_and_motion": "H 95%; stretches O–H"}, {"frequency_cm-1": 3431, "symmetry": "B", "area_percent_of_strongest": 9, "kinetic_energy_and_motion": "H 94%; stretches O–H"}, {"frequency_cm-1": 3457, "symmetry": "A", "area_percent_of_strongest": 44, "kinetic_energy_and_motion": "H 95%; stretches O–H"}, {"frequency_cm-1": 3473, "symmetry": "B", "area_percent_of_strongest": 5, "kinetic_energy_and_motion": "H 93%; stretches O–H antisymmetrically"}, {"frequency_cm-1": 3684, "symmetry": "B", "area_percent_of_strongest": 5, "kinetic_energy_and_motion": "H 94%; stretches O–H"}, {"frequency_cm-1": 3685, "symmetry": "A", "area_percent_of_strongest": 12, "kinetic_energy_and_motion": "H 94%; stretches O–H"}], "optical_modes_by_where_symmetry_allows_them": {"Raman and infrared": "72A + 72B"}, "mean_electronic_permittivity": 2.72}, "ground_state": {"method": "r²SCAN+rVV10", "program": "dft", "energy_above_hull_meV_per_atom": 270, "magnetic_order": "none"}, "notes_on_the_results": {"notes": ["Its lines under 50 cm⁻¹ aren't counted among the strongest, in the shares or in the efficiencies. They lie close to the laser's own line, and their areas go nearly as the inverse square of an unsure frequency. As calculated, and in percent of the strongest line above 50 cm⁻¹, the area is 3 at 49 cm⁻¹.", "The line at 135 cm⁻¹ is 66% as strong as the strongest, so the calculation's error could make them change places.", "For the three strongest lines above 50 cm⁻¹, the sites with at least 15% of the kinetic energy are: C7 (26%) and C4 (17%) in the A line at 60 cm⁻¹; O3 (20%) and Na (16%) in the B line at 135 cm⁻¹; H4 (36%), H5 (32%) and H3 (30%) in the A line at 3039 cm⁻¹. An element's sites are numbered in the structure's order.", "The remaining notes are on the crystal's structure and ground state.", "Its volume ends 5% smaller than in the measured structure from which it began. The calculation leaves out thermal and zero-point expansion."]}, "run_times": {"this_property": ["r²SCAN+rVV10 finite-difference Γ-point phonons with their ground state (49 atoms, 24 k-points): 18 min on 16 vCPUs (Intel Xeon).", "r²SCAN DFPT permittivity and Born charges with their ground state (49 atoms, 24 k-points, further k-points of its own for the field's response): 44 s on 16 vCPUs (Intel Xeon).", "r²SCAN DFPT Raman tensors and χ⁽²⁾ with their ground state (49 atoms, 18 k-points, 32-point k-mesh for the density and further k-points of its own for the field's response): 2.6 min on 16 vCPUs (Intel Xeon).", "Together these used 5.6 vCPU-hours."]}}